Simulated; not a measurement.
{"formula": "Sr2YbAsCl3", "space_group": "P4/mmm", "property": "relaxed structure and formation energy", "method": {"name": "r²SCAN+rVV10", "program": "our DFT code", "known_error": "On compounds with a large volume per atom in our tests, it missed measured formation enthalpies by 0.06 eV per atom and volumes by 1.7% on average. Its competing phases and elements may have used any of our builds. Put on one zero, their energies agreed within 0.13 meV per atom in nine of ten, but about one magnetic run in fifty ended in another state."}, "notes": ["A learned potential took the relaxation's first steps, and DFT finished it. No distortion of lower symmetry was looked for, except any that an order of spins or orbitals brings, so the crystal may be unstable against one.", "The hull is built from a list of measured and predicted phases of these elements, in the same method. Most of those were relaxed by a learned potential and then loosely by DFT, which in a few left the potential's cell as it was.", "A label such as Cl1 counts that element's sites, in the structure's order.", "The formation energy is relative to fcc Sr (ferromagnetic in r²SCAN+rVV10, unlike the real metal; the moments lower that metal by about 8 meV per Sr atom), fcc Yb, grey As and Cl₂ molecules.", "Our list of phases has no other structure of this formula, so none was compared.", "r²SCAN binds trivalent Yb too weakly, by about 0.6 eV for each Yb atom beyond its usual error, and divalent YbCl₂ by 0.4, in our tests against measurement.", "With spin–orbit coupling a gap in r²SCAN+rVV10 is usually too narrow, so it needn't be nearer the real one than the gap without."], "caution": "Some of these results are doubtful; see the notes after them.", "values": {"formation_energy_eV_per_atom": -2.319, "energy_above_hull_meV_per_atom": 83, "cohesive_energy_eV_per_atom": 4.19, "band_gap_eV": 0.35, "gap_is_direct": true, "least_direct_gap_eV": 0.35, "density_g_per_cm3": 4.22, "volume_Å3_per_atom": 29.8, "magnetic_order": "none", "formation_energy_with_spin_orbit_eV_per_atom": -2.303, "band_gap_with_spin_orbit_eV": 0.0, "states_at_fermi_level_with_spin_orbit_per_eV_per_atom": null, "dimensions_of_bonding": 3, "is_polar": false, "nearest_neighbours_Å": {"Sr–Cl": 2.92, "Yb–As": 2.92}, "neighbours": {"Sr": "4 Cl (2 at 2.92 and 2 at 2.99 Å) and 2 As at 2.99 Å [SrCl₄As₂ octahedron]", "Yb": "2 As at 2.92 Å and 4 Cl at 2.99 Å [YbAs₂Cl₄ octahedron]", "As": "2 Yb at 2.92 Å and 4 Sr at 2.99 Å", "Cl1": "4 Sr at 2.99 Å", "Cl2": "2 Sr at 2.92 Å and 2 Yb at 2.99 Å"}, "lowest_mixture_of_other_formulas": [{"formula": "SrCl2", "space_group": "Pnma", "share_of_atoms": 0.571, "formation_energy_eV_per_atom": -2.932, "structure_is_by_analogy": true}, {"formula": "Yb4As3", "space_group": "I-43d", "share_of_atoms": 0.222, "formation_energy_eV_per_atom": -1.538, "structure_is_from": "the Materials Project"}, {"formula": "Sr2AsCl", "space_group": "I4_1/amd", "share_of_atoms": 0.191, "formation_energy_eV_per_atom": -2.015, "structure_is_from": "our own calculations"}, {"formula": "Yb", "space_group": "Im-3m", "share_of_atoms": 0.016, "formation_energy_eV_per_atom": -0.03, "lies_below_the_elements_reference": true, "structure_is_from": "the Materials Project"}], "energy_above_that_mixture_meV_per_atom": 83}, "structure": {"cell": {"a": 5.981, "c": 5.833}, "sites": [["Sr", "2e", 0, 0.5, 0.5], ["Yb", "1a", 0, 0, 0], ["As", "1b", 0, 0, 0.5], ["Cl", "1d", 0.5, 0.5, 0.5], ["Cl", "2f", 0, 0.5, 0]], "relaxed_in": "r²SCAN+rVV10", "before_relaxation": {"source": "a calculated one from the Open Quantum Materials Database", "space_group": "P4/mmm", "cell": {"a": 6.015, "c": 5.906}, "sites": [["Sr", "2e", 0, 0.5, 0.5], ["Yb", "1a", 0, 0, 0], ["As", "1b", 0, 0, 0.5], ["Cl", "1d", 0.5, 0.5, 0.5], ["Cl", "2f", 0, 0.5, 0]]}}, "notes_on_the_results": {"notes": ["The values with spin–orbit coupling rest on a further run, with no atom moved. All the others leave it out. In our tests on six compounds, our DFT code and VASP differed by 0.01 eV per atom on average in the coupling's effect on the formation energy. The states vary steeply with energy near the Fermi level, so their average can be far from the density at that level itself.", "With a gap as narrow as this crystal's, r²SCAN+rVV10 can put the wrong valley lowest, as it does in Ge.", "Through its 2 As and 4 Cl, Sr shares edges with 4 Sr and 4 Yb, and corners with 6 Sr (Sr–Cl/As–Sr 180°). Through its 2 As and 4 Cl, Yb shares edges with 8 Sr, and corners with 6 Yb (Yb–As/Cl–Yb 180°).", "The SrCl₂ in the mixture lies 9 meV per atom below a measured form, which is in space group Fm-3m (COD 1541509).", "No moments survive from a start with parallel spins.", "The band gap is direct, at Γ. r²SCAN puts ytterbium's filled 4f states too high, so the real gap may be much wider than r²SCAN's.", "With spin–orbit coupling any gap is at most 0.02 eV."]}, "run_times": {"relaxation_and_ground_state": ["The learned potential PET-MAD, first guess at the structure, which DFT may not use (7 atoms): 15 s on 4 vCPUs (AMD EPYC).", "Our DFT code, r²SCAN+rVV10 single point, 5 runs (7 atoms): from 7 s (54 k-points, light settings) to 15 s (256 k-points) on 4 vCPUs (Intel Xeon), summing to 54 s.", "Our DFT code, r²SCAN+rVV10 relaxation (7 atoms, 5×5×5 k-mesh, 5 steps): 14 s on 4 vCPUs (Intel Xeon).", "Our DFT code, r²SCAN+rVV10 single point (7 atoms, 54 k-points, spin-polarised, light settings): 22 s on 4 vCPUs (Intel Xeon).", "Our DFT code, r²SCAN+rVV10 single point with band energies, 2 runs (7 atoms, 108 k-points): 11 s (bands at 3 k-points) and 27 s (bands at 88 k-points) on 4 vCPUs (Intel Xeon).", "Our DFT code, r²SCAN+rVV10+SOC single point with band energies (7 atoms, 54 k-points, bands at 8 k-points): 19 s on 4 vCPUs (Intel Xeon).", "Our DFT code, r²SCAN+rVV10+SOC single point with density of states (7 atoms, 5×5×5 k-mesh, 10×10×10 k-mesh for the density of states): 83 s on 16 vCPUs (Intel Xeon).", "Together these used 33 vCPU-minutes."]}}